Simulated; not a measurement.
{"material": "amorphous Ge₂₆Si₂₃Te₅₁", "nominal_atomic_percent": {"Ge": 26.0, "Si": 23.0, "Te": 51.0}, "how_its_cells_were_made": "A learned potential (a NEP) cooled 6 melts of about 100 atoms (starting temperature 1200 K) at 0.7 K/ps, under 0.3 GPa, and another, PET-MAD, annealed them. VASP, in r²SCAN+rVV10 without spin, then relaxed each glass's atoms and volume at 0 K. The melts were cooled under a load, which was chosen to bring six trial glasses near their measured densities. So fast a quench leaves more disorder than a real glass has, and the composition may really crystallise or unmix.", "cell": "Number 4 of 6. One cell's values scatter about the glass's.", "atoms_in_the_cell": {"Ge": 26, "Si": 23, "Te": 51}, "structure": {"method": "A learned potential's quench, last relaxed in r²SCAN+rVV10 by our DFT code.", "cubic_cell_side_angstrom": 14.65, "positions_angstrom": {"Ge": [[4.3, 14.3, 3.2], [13.41, 10.02, 11.56], [8.32, 13.82, 7.55], [9.41, 1.24, 8.26], [0.73, 14.13, 4.49], [12.07, 3.14, 5.33], [3.15, 4.0, 10.97], [11.09, 4.11, 1.7], [1.88, 1.3, 8.51], [2.81, 11.49, 12.85], [9.12, 5.38, 10.9], [2.53, 8.73, 0.54], [10.01, 5.77, 3.24], [6.36, 8.44, 1.34], [2.56, 5.44, 12.98], [3.46, 11.55, 8.92], [7.49, 13.68, 10.03], [6.45, 5.26, 13.35], [13.46, 6.16, 5.31], [4.39, 5.43, 14.59], [5.85, 7.66, 9.76], [14.04, 8.5, 6.6], [8.0, 6.4, 6.96], [2.85, 12.55, 1.95], [12.91, 6.06, 9.66], [10.93, 12.16, 4.02]], "Si": [[6.74, 2.0, 5.37], [14.15, 7.97, 12.87], [12.29, 13.98, 6.72], [0.14, 4.75, 8.96], [7.61, 2.94, 3.37], [6.53, 2.38, 1.38], [5.93, 9.17, 6.35], [1.47, 14.19, 0.88], [1.85, 7.79, 13.06], [14.0, 13.48, 0.09], [3.55, 10.88, 0.38], [8.21, 9.08, 2.94], [1.42, 14.22, 6.78], [13.02, 6.07, 12.04], [14.2, 10.65, 2.88], [10.48, 12.26, 12.32], [3.13, 13.67, 11.88], [4.21, 7.27, 1.44], [2.69, 10.92, 5.38], [1.32, 11.92, 3.7], [13.83, 3.94, 12.65], [0.54, 8.76, 1.88], [12.39, 14.63, 13.34]], "Te": [[3.02, 9.33, 11.35], [1.43, 13.68, 10.05], [8.13, 3.2, 7.13], [6.03, 10.86, 0.35], [4.25, 3.43, 1.57], [0.84, 4.13, 14.51], [3.25, 5.95, 3.39], [11.12, 9.92, 12.95], [8.62, 11.53, 2.68], [2.06, 9.63, 7.47], [4.82, 10.05, 4.26], [9.97, 2.07, 3.14], [13.41, 4.37, 3.17], [7.98, 3.28, 14.16], [7.33, 7.68, 13.62], [11.9, 2.45, 13.47], [12.47, 11.89, 1.46], [12.5, 8.48, 8.8], [10.8, 5.78, 5.77], [7.41, 5.47, 3.53], [10.11, 13.9, 14.26], [12.49, 9.84, 4.62], [5.38, 0.06, 11.37], [0.01, 3.99, 6.53], [6.1, 10.6, 8.36], [5.79, 4.87, 10.83], [0.08, 2.76, 10.58], [1.4, 7.92, 4.12], [4.33, 2.62, 5.78], [12.32, 13.46, 11.08], [2.32, 5.9, 9.22], [12.01, 1.36, 8.14], [0.28, 11.37, 13.63], [10.95, 4.47, 9.2], [14.23, 12.5, 7.33], [10.42, 12.22, 7.07], [12.86, 0.19, 4.34], [1.8, 1.22, 2.81], [10.26, 8.08, 2.02], [8.51, 11.47, 11.01], [8.82, 1.16, 10.77], [8.59, 7.67, 9.39], [13.46, 7.45, 0.64], [10.68, 6.23, 12.93], [6.03, 14.59, 1.12], [4.59, 1.45, 8.36], [8.36, 8.88, 5.57], [5.19, 6.87, 7.1], [3.67, 13.01, 6.55], [7.3, 14.18, 5.19], [2.38, 0.82, 13.53]]}}, "density": {"method": "The volume that VASP's r²SCAN+rVV10 gave after the learned potential's quench.", "known_error": "It was about 4% under the measured density in 32 chalcogenide glasses and films.", "g_per_cm3": 4.77}, "thermal_conductivity": {"method": "Calculated by the harmonic theory of Allen and Feldman, in r²SCAN+rVV10 without spin, by our plane-wave PAW DFT code. That relaxed the cell's atoms again at its volume, to 0.003 eV/Å, and found its force constants by perturbation theory, at 300 eV and Γ. They were interpolated to 4×4×4 wavevectors. The long-ranged forces of the Born charges are left out in this cell, where the filled and empty levels at that k-point, which may be a defect's, lie within 0.5 eV, and the levels there are smeared by 0.05 eV. A mode's diffusivity sums its couplings to the others by the heat flux, and we gave that sum's delta function a Gaussian's standard deviation of 0.37 meV, which is four spacings of the lower half of the modes. The modes have Bose–Einstein statistics, and the structure is frozen at every temperature. Anharmonicity, the long free paths of sound waves, any electrons' heat and a film's interfaces are left out.", "known_error": "It usually reads low, and it failed its check on changes. For about 35 chalcogenide glasses and films at room temperature, it gave a median of about 0.75 of the measured value, and 0.6 to 1.15 for eight in ten. Most bulk selenides read about 0.7, as did Ge₂Sb₂Te₅, the best-measured film, while one laboratory's films and two Te-rich glasses mostly read high. It followed the changes among bulk Ge–Ga–Se glasses, but among like tellurides it did worse than assuming none. Other temperatures are unchecked, and many such glasses soften or crystallise below 600 K.", "at_300_k_w_per_m_k": 0.138, "along_x_y_and_z_at_300_k_w_per_m_k": [0.154, 0.125, 0.135], "by_temperature_w_per_m_k": {"100 K": 0.128, "150 K": 0.134, "200 K": 0.136, "250 K": 0.138, "300 K": 0.138, "400 K": 0.139, "500 K": 0.139, "600 K": 0.14}}, "run_times": ["r²SCAN+rVV10 relaxation, perturbation theory and Allen–Feldman sums in our DFT code (100 atoms): 1,431 s on 16 vCPUs (Intel Xeon)."]}